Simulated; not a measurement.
{"formula": "BaLa2PtO5", "space_group": "P4/mbm", "property": "infrared spectrum", "method": {"name": "r²SCAN, from the harmonic vibrations at Γ and the Born charges", "program": "dft", "known_error": "In our tests of r²SCAN on 200 measured infrared and Raman lines of 41 crystals, half of the frequencies were within 1.6% and nine in ten within 7%, soft ones worst, but no intensity was compared with a measurement."}, "notes": ["By symmetry, the optical modes are 3A1g + 2B1g + 3B2g + 4Eg, seen in Raman spectra alone; 5A2u + 10Eu, seen in infrared spectra alone; and 3A1u + 2A2g + 4B1u + B2u, seen in neither.", "The lines are at their harmonic, transverse frequencies. Stability away from Γ wasn't calculated. Intensities are areas, averaged over directions and for a mole of the formula as it's written. A relative one has the largest as 100, and is null where symmetry forbids the line. Brackets give the direction of the field that is absorbed. Only the main shares of the kinetic energy are given. A line with no motion named may still stretch bonds.", "The values leave out spin–orbit coupling.", "The remaining notes are on the crystal's structure and ground state.", "In our tests on compounds of Rh, Ir, Pd, Pt or Au with oxygen or a halogen, the gap in r²SCAN was typically 30 to 50% narrower than HSE06's, which may itself be too wide.", "With spin–orbit coupling a gap in r²SCAN is usually too narrow, so it needn't be nearer the real one than the gap without."], "caution": "Some of these results are doubtful; see the notes after them.", "values": {"infrared_active_lines": 15, "strongest_line_cm-1": 555, "its_intensity_km_per_mol": 1706, "total_intensity_km_per_mol": 7602, "highest_polar_longitudinal_frequency_cm-1": 669, "lines": [{"frequency_cm-1": 72, "symmetry": "B1g", "relative_intensity": null, "raman_active": true, "kinetic_energy": "La 100%"}, {"frequency_cm-1": 75, "symmetry": "Eu (⊥ c)", "relative_intensity": 7, "raman_active": false, "kinetic_energy": "Ba 80%"}, {"frequency_cm-1": 77, "symmetry": "A2u (∥ c)", "relative_intensity": 14, "raman_active": false, "kinetic_energy": "Ba 73%, Pt 16%"}, {"frequency_cm-1": 77, "symmetry": "A1u", "relative_intensity": null, "raman_active": false, "kinetic_energy": "Ba 98%"}, {"frequency_cm-1": 80, "symmetry": "Eu (⊥ c)", "relative_intensity": 7, "raman_active": false, "kinetic_energy": "Ba 87%"}, {"frequency_cm-1": 94, "symmetry": "Eu (⊥ c)", "relative_intensity": 15, "raman_active": false, "kinetic_energy": "Pt 57%, La 29%", "motion": "shifts PtO₄ groups"}, {"frequency_cm-1": 104, "symmetry": "B1u", "relative_intensity": null, "raman_active": false, "kinetic_energy": "La 93%"}, {"frequency_cm-1": 114, "symmetry": "Eg", "relative_intensity": null, "raman_active": true, "kinetic_energy": "La 87%"}, {"frequency_cm-1": 126, "symmetry": "Eu (⊥ c)", "relative_intensity": 25, "raman_active": false, "kinetic_energy": "Pt 52%, La 37%", "motion": "shifts PtO₄ groups"}, {"frequency_cm-1": 129, "symmetry": "B1u", "relative_intensity": null, "raman_active": false, "kinetic_energy": "Pt 79%", "motion": "shifts PtO₄ groups"}, {"frequency_cm-1": 132, "symmetry": "A1u", "relative_intensity": null, "raman_active": false, "kinetic_energy": "O 98%"}, {"frequency_cm-1": 149, "symmetry": "A1g", "relative_intensity": null, "raman_active": true, "kinetic_energy": "La 100%"}, {"frequency_cm-1": 161, "symmetry": "A2g", "relative_intensity": null, "raman_active": false, "kinetic_energy": "La 73%, O 27%"}, {"frequency_cm-1": 170, "symmetry": "Eg", "relative_intensity": null, "raman_active": true, "kinetic_energy": "O 87%", "motion": "turns PtO₄ groups"}, {"frequency_cm-1": 171, "symmetry": "Eu (⊥ c)", "relative_intensity": 0, "raman_active": false, "kinetic_energy": "La 74%"}, {"frequency_cm-1": 172, "symmetry": "A2u (∥ c)", "relative_intensity": 5, "raman_active": false, "kinetic_energy": "La 39%, Pt 36%, O 23%"}, {"frequency_cm-1": 201, "symmetry": "B1g", "relative_intensity": null, "raman_active": true, "kinetic_energy": "O 100%", "motion": "turns PtO₄ groups"}, {"frequency_cm-1": 215, "symmetry": "Eu (⊥ c)", "relative_intensity": 91, "raman_active": false, "kinetic_energy": "O 79%", "motion": "bends PtO₄ groups"}, {"frequency_cm-1": 216, "symmetry": "Eg", "relative_intensity": null, "raman_active": true, "kinetic_energy": "O 100%", "motion": "turns PtO₄ groups"}, {"frequency_cm-1": 232, "symmetry": "B2g", "relative_intensity": null, "raman_active": true, "kinetic_energy": "La 98%"}, {"frequency_cm-1": 242, "symmetry": "A2u (∥ c)", "relative_intensity": 26, "raman_active": false, "kinetic_energy": "O 75%, La 19%"}, {"frequency_cm-1": 250, "symmetry": "B2u", "relative_intensity": null, "raman_active": false, "kinetic_energy": "O 100%", "motion": "bends PtO₄ groups"}, {"frequency_cm-1": 271, "symmetry": "A2g", "relative_intensity": null, "raman_active": false, "kinetic_energy": "O 73%, La 27%", "motion": "turns PtO₄ groups"}, {"frequency_cm-1": 294, "symmetry": "Eu (⊥ c)", "relative_intensity": 37, "raman_active": false, "kinetic_energy": "O 95%", "motion": "stretches La–O"}, {"frequency_cm-1": 314, "symmetry": "B1u", "relative_intensity": null, "raman_active": false, "kinetic_energy": "O 94%", "motion": "bends PtO₄ groups"}, {"frequency_cm-1": 322, "symmetry": "A2u (∥ c)", "relative_intensity": 29, "raman_active": false, "kinetic_energy": "O 89%", "motion": "bends PtO₄ groups"}, {"frequency_cm-1": 322, "symmetry": "Eu (⊥ c)", "relative_intensity": 11, "raman_active": false, "kinetic_energy": "O 91%", "motion": "bends PtO₄ groups"}, {"frequency_cm-1": 329, "symmetry": "A1u", "relative_intensity": null, "raman_active": false, "kinetic_energy": "O 99%", "motion": "bends PtO₄ groups"}, {"frequency_cm-1": 334, "symmetry": "A1g", "relative_intensity": null, "raman_active": true, "kinetic_energy": "O 100%", "motion": "bends PtO₄ groups"}, {"frequency_cm-1": 350, "symmetry": "B2g", "relative_intensity": null, "raman_active": true, "kinetic_energy": "O 99%", "motion": "bends PtO₄ groups"}, {"frequency_cm-1": 390, "symmetry": "Eu (⊥ c)", "relative_intensity": 4, "raman_active": false, "kinetic_energy": "O 97%", "motion": "stretches La–O"}, {"frequency_cm-1": 548, "symmetry": "B1u", "relative_intensity": null, "raman_active": false, "kinetic_energy": "O 90%", "motion": "stretches Pt–O antisymmetrically"}, {"frequency_cm-1": 555, "symmetry": "A2u (∥ c)", "relative_intensity": 100, "raman_active": false, "kinetic_energy": "O 91%", "motion": "stretches Pt–O antisymmetrically"}, {"frequency_cm-1": 617, "symmetry": "Eu (⊥ c)", "relative_intensity": 73, "raman_active": false, "kinetic_energy": "O 94%", "motion": "stretches Pt–O antisymmetrically"}, {"frequency_cm-1": 631, "symmetry": "Eg", "relative_intensity": null, "raman_active": true, "kinetic_energy": "O 100%", "motion": "stretches Pt–O antisymmetrically"}, {"frequency_cm-1": 681, "symmetry": "A1g", "relative_intensity": null, "raman_active": true, "kinetic_energy": "O 100%", "motion": "stretches Pt–O symmetrically"}, {"frequency_cm-1": 693, "symmetry": "B2g", "relative_intensity": null, "raman_active": true, "kinetic_energy": "O 99%", "motion": "stretches Pt–O symmetrically"}]}, "structure": {"cell": {"a": 6.908, "c": 5.945}, "sites": [["Ba", "2a", 0, 0, 0], ["La", "4h", 0.1753, 0.6753, 0.5], ["Pt", "2d", 0, 0.5, 0], ["O", "2b", 0, 0, 0.5], ["O", "8k", 0.3586, 0.8586, 0.2464]], "relaxed_in": "r²SCAN", "starting_structure": "a measured one from the Crystallography Open Database"}, "ground_state": {"method": "r²SCAN", "program": "dft", "energy_above_hull_meV_per_atom": 0, "magnetic_order": "none"}, "notes_on_the_results": {"notes": ["The second strongest line, at 215 cm⁻¹, is 91% as strong as the strongest, so a small error could make them change places.", "The Born charges, as means over directions and each element's atoms, are 2.87 for Ba, 4.48 for La, 0.77 for Pt and −2.52 for O."]}, "run_times": {"this_property": ["r²SCAN DFPT Γ-point phonons, permittivity and Born charges with their ground state (18 atoms, 36 k-points, 36-point k-mesh for the density and further k-points of its own for the field's response): 43 s on 16 vCPUs (AMD EPYC)."]}}